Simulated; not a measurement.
{"formula": "Ba3Rh2MoO9", "space_group": "P6_3/mmc", "property": "refractive index and optical absorption", "method": {"name": "r²SCAN by independent particles, moved to HSE06's gap, without excitons, local fields, phonons or spin–orbit coupling", "program": "dft", "known_error": "In our tests on 54 crystals with direct gaps over 1.2 eV, it missed the refractive index measured below the gap by 3% on average, while Abbe numbers were about a quarter too high, and absorption near the edge was often only half the measured."}, "notes": ["The onsets share the error of HSE06's gap. In our tests on 13 compounds of Ru, Rh or Os without moments, to which it gave under 2.3 eV, HSE06's gap was always wider than the measured one, by 0.35 eV on average.", "The remaining notes are on the crystal's structure and ground state.", "In our tests on compounds of Rh, Ir, Pd, Pt or Au with oxygen or a halogen, the gap in r²SCAN was typically 30 to 50% narrower than HSE06's, which may itself be too wide."], "caution": "Some of these results are doubtful; see the notes after them.", "values": {"refractive_index_at_long_wavelengths": 2.61, "electronic_permittivity": 6.83, "refractive_index_at_589_nm": 2.98, "refractive_index_at_589_nm_by_polarisation": {"across c": 2.93, "along c": 3.07}, "birefringence_at_long_wavelengths": 0.078, "birefringence_at_589_nm": 0.142, "abbe_number": null, "onset_of_direct_absorption_at_1_per_μm_eV": 2.49, "onset_above_band_gap_eV": 0.08, "onset_of_direct_absorption_at_10_per_μm_eV": 2.61, "direct_absorption_at_589_nm_per_μm": 0, "efficiency_of_an_ideal_solar_cell_0.5_μm_thick_by_direct_absorption_percent": 12.4}, "structure": {"cell": {"a": 5.721, "c": 14.302}, "sites": [["Ba", "2b", 0, 0, 0.25], ["Ba", "4f", "1/3", "2/3", 0.0971], ["Rh", "4f", "1/3", "2/3", 0.6561], ["Mo", "2a", 0, 0, 0], ["O", "6h", 0.515, 0.03, 0.25], ["O", "12k", 0.1592, 0.3184, 0.5768]], "relaxed_in": "r²SCAN", "starting_structure": "a guess, made by putting other elements into another crystal's structure, and relaxing or resizing it with learned potentials"}, "ground_state": {"method": "r²SCAN", "program": "dft", "energy_above_hull_meV_per_atom": 0, "magnetic_order": "none"}, "notes_on_the_results": {"notes": ["Every transition is moved up by 0.95 eV, which makes the least direct gap 2.41 eV, as in HSE06. That is also its band gap.", "The transition across r²SCAN's least direct gap, at M, is forbidden or nearly so: its Kane energy 2|p|²/m is under 0.01 eV. The first transition at that point whose mean Kane energy is 1 eV or more lies 1.13 eV higher.", "The polarisations' onsets lie close together: their spread, from where one reaches 1 per μm to where all do, is 0.01 eV.", "Up to 9 eV, the mean ε₂, smoothed by 0.1 eV, has peaks of 9.7 at 2.9 eV and 9.2 at 5.4 eV.", "The mean index rises by 0.8094 from 656 to 486 nm, for an Abbe number of 2.4, which doesn't count, since the crystal absorbs at or near those wavelengths.", "Sunlight (AM1.5G) offers 7.4 mA/cm² above the band gap of 2.41 eV, of which a film 500 nm thick on a mirror, with no reflection at its front, absorbs 6.4. With only the radiative loss of a perfect absorber with that gap, a film's efficiency would be 12.4%.", "Spin–orbit coupling, which is left out, narrows the band gap by 0.05 eV, and may move the onsets by as much."]}, "run_times": {"this_property": ["HSE06 single point with band energies (30 atoms, 50 k-points, bands at 4 k-points): 78 s on 16 vCPUs (AMD EPYC).", "r²SCAN single point with independent-particle optics, 2 runs (30 atoms, 50 k-points): 34 s (1 k-point for the optics, 99 empty bands) and 22 min (148 empty bands, k·p interpolation between the k-points) on 4 vCPUs (AMD EPYC).", "Together these used 1.9 vCPU-hours."]}}